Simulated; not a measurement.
{"formula": "GaAlAs2", "space_group": "I-42d", "property": "effective masses", "method": {"name": "r²SCAN without spin–orbit coupling or phonons, as the bare bands' conductivity masses, averaged over each edge's carriers at 300 K", "program": "The DFT code and BoltzTraP2 26.3.1", "known_error": "In our tests against HSE06 with spin–orbit coupling, r²SCAN's mean masses were 8% off for the electrons of 12 semiconductors and 13% off for the holes of nine, which were mostly too light."}, "notes": ["A carrier's mass is the harmonic mean over directions.", "The distance to the next band is the least at one k-point, among the states within 0.1 eV of the edge.", "The remaining notes are on the crystal's structure and ground state.", "The gap in r²SCAN is typically 20 to 30% too narrow, by our tests."], "values": {"electron_mass_mₑ": 0.34, "electron_masses_by_direction_mₑ": {"in the ab plane": 0.34, "along c": 0.35}, "electron_density_of_states_mass_mₑ": 1.1, "effective_density_of_conduction_states_at_300_K_per_cm3": 2.7e+19, "conduction_bottom_at": "Γ", "distance_to_the_next_conduction_band_eV": 0.0, "hole_mass_mₑ": 0.45, "hole_masses_by_direction_mₑ": {"in the ab plane": 0.45, "along c": 0.45}, "hole_density_of_states_mass_mₑ": 1.5, "effective_density_of_valence_states_at_300_K_per_cm3": 4.4e+19, "valence_top_at": "Γ", "distance_to_the_next_valence_band_eV": 0.0}, "structure": {"cell": {"a": 5.672, "c": 11.349}, "sites": [["Ga", "4a", 0, 0, 0], ["Al", "4b", 0, 0, 0.5], ["As", "8d", 0.2501, 0.25, 0.125]], "relaxed_in": "r²SCAN", "starting_structure": "a calculated one from the Alexandria database"}, "ground_state": {"method": "r²SCAN", "program": "dft", "energy_above_hull_meV_per_atom": 4, "magnetic_order": "none"}, "notes_on_the_results": {"notes": ["Three bands meet at the valence top."]}, "run_times": {"this_property": ["r²SCAN single point with band energies (8 atoms, 75 k-points, bands at 38 k-points): 8 s on 4 vCPUs (AMD EPYC).", "r²SCAN single point with band energies, 5 runs (8 atoms, 75 k-points): from 8 s to 18 s (both of those: bands at 320 k-points) on 16 vCPUs (AMD EPYC), summing to 60 s.", "BoltzTraP2, band interpolation and Boltzmann transport (8 atoms, 7 bands, 702 irreducible k-points): 16 s on 4 vCPUs (AMD EPYC).", "Together these used 18 vCPU-minutes."]}}